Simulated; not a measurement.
{"formula": "CaSO3", "space_group": "Ama2", "property": "orbital make-up of the electronic states", "method": {"name": "r²SCAN, with Löwdin's projections of the states", "program": "our DFT code", "known_error": "In our tests on 61 crystals, our DFT code and VASP agreed within 0.05 eV on a centre and 1 point on a share nine times in ten, but another choice of orbitals often changes a share by 10 to 60% of itself, and typically moves a centre by 0.1 eV, or by 0.3 for an early metal's d and 0.7 for a metal's p."}, "notes": ["Our DFT code projects the states on free atoms' orbitals, made orthogonal by Löwdin's method, and our own script averages over energy, so counts and shares are approximate.", "A shell's centre is the mean energy of the middle 80% of its filled states, over all its element's atoms, and its marks are the means around their 10% and 90% points. Its count includes its share of the bonds, so a formally empty shell has one too.", "What a shell has below the lowest energy that is counted, as in the 2s bands of N, O and F, is left out, so its count can be short.", "Energies are from the valence-band top, and states are counted down to −12 eV. A shell may have gaps between its marks, so its centre is a mean and needn't be a level. Weight in a distant band can pull a mark far out, and the centre too.", "The shares of the highest filled and the lowest empty state are means over any states that are degenerate with them. Those within 0.3 eV can differ, since a flatter band nearby can outweigh that state.", "The rest of the states lies in shells that aren't named, such as most elements' outer s, or in no orbital, as between the atoms. Most metals' empty p shells aren't projected on, so their neighbours' counts and shares take in part of that weight.", "The empty d shell of Ca is projected on for the shares, and not for the counts.", "The d shell of Ca is wide enough to take in part of the neighbours' states, so its weight in the filled states can be too high.", "The remaining notes are on the crystal's structure and ground state.", "The gap in r²SCAN is typically 20 to 30% too narrow, by our tests."], "values": {"filled_shells": {"S 3p": {"electrons_per_atom": 2.1, "centre_eV": -5.45, "lower_mark_eV": -7.0, "upper_mark_eV": -0.5}, "O 2p": {"electrons_per_atom": 5.0, "centre_eV": -3.64, "lower_mark_eV": -7.2, "upper_mark_eV": -1.2}}, "shares_within_0.3_eV_of_the_valence_band_top_percent": {"O 2p": 59, "S 3p": 20, "Ca 3d": 4, "the rest": 18}, "shares_within_0.3_eV_of_the_conduction_band_bottom_percent": {"Ca 3d": 36, "S 3p": 28, "O 2p": 14, "the rest": 22}, "shares_of_the_highest_filled_state_percent": {"O 2p": 59, "S 3p": 20, "Ca 3d": 3, "the rest": 18}, "shares_of_the_lowest_empty_state_percent": {"S 3p": 33, "Ca 3d": 31, "O 2p": 15, "the rest": 22}}, "structure": {"cell": {"a": 8.321, "b": 7.001, "c": 4.793}, "sites": [["Ca", "4a", 0, 0, 0], ["S", "4b", 0.25, 0.0731, 0.4666], ["O", "4b", 0.25, 0.0747, 0.7865], ["O", "8c", 0.1008, 0.1893, 0.3868]], "relaxed_in": "r²SCAN", "starting_structure": "a calculated one from the Alexandria database"}, "ground_state": {"method": "r²SCAN", "program": "our DFT code", "energy_above_hull_meV_per_atom": 142, "magnetic_order": "none"}, "notes_on_the_results": {"notes": ["The remaining notes are on the crystal's structure and ground state.", "Another structure of this formula, one built by analogy with a form of CaSeO₃, in space group P2_1/c, lies 57 meV per atom below the crystal."]}, "run_times": {"this_property": ["Our DFT code, r²SCAN single point with density of states, 2 runs (10 atoms, 147 k-points, 1,372-point k-mesh for the density of states): 11 to 13 s each on 16 vCPUs (AMD EPYC).", "Of these, the runs added for the analysis of the shells (methods run: r²SCAN) used 2.9 vCPU-minutes.", "Of these, the runs added for the analysis of the band edges (methods run: r²SCAN) used 3.5 vCPU-minutes.", "A calculation may also rest on runs that weren't added for it."]}}